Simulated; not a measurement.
{"formula": "SrBiO2(NO3)", "space_group": "Cm", "property": "refractive index and optical absorption", "method": {"name": "r²SCAN by independent particles, moved to HSE06's gap, without excitons, local fields, phonons or spin–orbit coupling", "program": "dft", "known_error": "In our tests on 54 crystals with direct gaps over 1.2 eV, it missed the refractive index measured below the gap by 3% on average, while Abbe numbers were about a quarter too high, and absorption near the edge was often only half the measured."}, "notes": ["If p, d or f levels of Bi form a band edge, spin–orbit coupling mixes them, which can brighten a weak or forbidden transition, though not one that parity forbids, and can shrink the spread between polarisations.", "The onsets share the error of HSE06's gap. In our tests on 150 semiconductors to which it gave 1 to 4 eV, HSE06 missed the measured gap by 0.3 eV on average, and was up to about 1 eV too narrow in ionic ones.", "Coordinates of k are in the reciprocal axes of the conventional cell."], "caution": "The crystal's structure or ground state is in some doubt; see the notes after the results.", "values": {"refractive_index_at_long_wavelengths": 1.89, "electronic_permittivity": 3.56, "refractive_index_at_589_nm": 1.94, "refractive_index_at_589_nm_by_polarisation": {"at 12° from c": 1.91, "along b": 1.95, "at 11° from a": 1.95}, "birefringence_at_long_wavelengths": 0.037, "birefringence_at_589_nm": 0.046, "abbe_number": 24, "onset_of_direct_absorption_at_1_per_μm_eV": 3.51, "onset_above_band_gap_eV": 0.24, "onset_of_direct_absorption_at_10_per_μm_eV": 5.17, "direct_absorption_at_589_nm_per_μm": 0, "efficiency_of_an_ideal_solar_cell_0.5_μm_thick_by_direct_absorption_percent": 1.1}, "structure": {"cell": {"a": 5.688, "b": 14.469, "c": 5.83, "beta": 89.49}, "sites": [["Sr", "4b", 0, 0.1569, 0], ["Bi", "4b", -0.0013, 0.3187, 0.5029], ["N", "2a", 0.4791, 0, 0.9708], ["N", "2a", 0.9818, 0, 0.4744], ["O", "2a", 0.2828, 0, 0.8747], ["O", "2a", 1.0501, 0, 0.2674], ["O", "4b", 0.075, 0.4246, 1.0183], ["O", "4b", 0.2474, 0.2484, 0.2722], ["O", "4b", 0.2476, 0.2493, 0.7328], ["O", "4b", 0.4477, 0.4249, 0.5736]], "relaxed_in": "r²SCAN", "starting_structure": "a calculated one from the Materials Project"}, "ground_state": {"method": "r²SCAN", "program": "dft", "energy_above_hull_meV_per_atom": 0, "magnetic_order": "none"}, "notes_on_the_results": {"notes": ["Every transition is moved up by 0.91 eV, which makes the least direct gap 3.51 eV, as in HSE06. The band gap in HSE06 is 3.27 eV, and without phonons nothing is absorbed between the two.", "The transition across r²SCAN's least direct gap, at a point near k = (0.04, 0, 0.28), is weak: its Kane energy 2|p|²/m is 0.04 eV, as a mean over polarisations. The first transition at that point whose mean Kane energy is 1 eV or more lies 2.42 eV higher.", "Some polarisation reaches 1 per μm at 3.51 eV, and at 3.65 eV all of them do, a spread of 0.14 eV. The first polarisation lies along b and the last along c, 90° apart.", "Up to 11 eV, the mean ε₂, smoothed, has peaks of 0.63 at 3.9 eV, 1.2 at 5.4 eV, 6.3 at 6.6 eV and 3.3 at 9.5 eV.", "The remaining notes are on the crystal's structure and ground state.", "The crystal's relaxation moved far from the starting structure.", "Learned potentials relaxed some other structures of this formula and put them higher, and DFT didn't calculate them, so one may still be lower.", "Without spin–orbit coupling, a wide gap in r²SCAN of an oxide of Bi is typically within about 10% of the measured edge of absorption."]}, "run_times": {"this_property": ["HSE06 single point with band energies (16 atoms, 36 k-points, bands at 5 k-points): 35 s on 16 vCPUs (AMD EPYC).", "r²SCAN single point with independent-particle optics, 2 runs (16 atoms, 72 k-points): 49 s (1 k-point for the optics, 37 empty bands) and 9.2 min (61 empty bands) on 4 vCPUs (AMD EPYC).", "Together these used 49 vCPU-minutes."]}}